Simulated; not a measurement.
{"formula": "La5NiGa2", "space_group": "Pbam", "property": "optical response and colour of a metal", "method": {"name": "r²SCAN", "program": "dft", "known_error": "In our tests on 21 metals, its reflectance near 633 nm missed the measured one by 4 percentage points in the median, but by 19 to 28 in copper, TiN and AuAl₂, and in an earlier test by 38 in VN."}, "notes": ["The spectrum is that of independent particles, without local fields or spin–orbit coupling. The free electrons' damping isn't calculated, but taken as 0.1 eV. The transitions between bands are smeared by 0.1 eV, and their lifetimes, which would smooth peaks and dips, are left out.", "A reflectance is a flat surface's at normal incidence, and the colour is that of its mirror reflection in daylight. They and ε are means over polarisations. The film is free-standing and has that mean ε, and the sunlight is AM1.5G. The sphere is far smaller than the wavelength, and a value for a range is a mean over photon energy.", "r²SCAN misplaces the f levels of La, so the transitions from or to them are unreliable.", "The lowest plasmon is taken as the first energy at which ε₁ rises through zero with an ε₂ under 2, or under 5 if that zero is sharp. The strongest peak of energy loss can lie far higher. Over 8 eV ε₁ often grazes zero, so the plasmon can be many eV wide, and another zero could have counted. Its energy hasn't been tested against measurement."], "values": {"unscreened_plasma_energy_of_free_electrons_eV": 1.89, "least_unscreened_plasma_energy_over_polarisations_eV": 1.57, "polarisation_of_plasmon_and_onset": "along c", "lowest_plasmon_eV": 11.85, "interband_onset_eV": null, "reflectance_percent": {"450 nm": 56, "550 nm": 59, "633 nm": 58, "650 nm": 58}, "permittivity_at_633_nm": {"ε1": -4.3, "ε2": 21}, "interband_ε2": {"0.5 eV": 84, "0.75 eV": 60, "1 eV": 40, "1.25 eV": 33, "1.5 eV": 26, "2 eV": 20, "3 eV": 9.8, "5 eV": 5.8}, "plasmonic_quality_−ε1/ε2_at_633_nm": 0.21, "colour_CIELAB": {"L*": 81, "a*": -2, "b*": 3, "C*": 3}, "sunlight_absorbed_by_an_opaque_piece_percent": 39, "daylight_through_a_10_nm_film_percent": 23, "width_of_hyperbolic_range_eV": 0.0, "absorption_of_a_small_sphere_in_water_um2_per_um3": {"400 to 700 nm": 19, "700 to 1350 nm": 5.0}, "mean_interband_ε2_from_800_to_2500_nm": 46}, "structure": {"cell": {"a": 7.858, "b": 12.279, "c": 4.815}, "sites": [["La", "2a", 0, 0, 0], ["La", "4g", 0.1366, 0.2979, 0], ["La", "4h", 0.1809, 0.5801, 0.5], ["Ni", "2c", 0, 0.5, 0], ["Ga", "4h", 0.0814, 0.8366, 0.5]], "relaxed_in": "r²SCAN", "starting_structure": "a calculated one from the Alexandria database"}, "ground_state": {"method": "r²SCAN", "program": "dft", "energy_above_hull_meV_per_atom": 25, "magnetic_order": "none"}, "notes_on_the_results": {"notes": ["The free electrons' plasma energy is 1.89 eV (1.6 along a, 2.0 along b and 2.1 along c). The plasmon is given for light polarised along c, where the crystal conducts best. That polarisation's ε₁ first rises through zero at 3.41 eV, but with an ε₂ of 8.1 that is too damped to count as a plasmon. The lowest zero that is sharp, or has little loss, is the plasmon at 11.85 eV.", "For light polarised along c, the ε₂ of the transitions between bands is already over 1 at 0.3 eV, the lowest energy that is looked at, so no onset is given. A clear window, in which it stays under 1 just above the plasmon, is looked for only where the plasmon lies under 5 eV.", "At 633 nm, depending on the polarisation, it reflects 61% along a, 59% along b and 53% along c, a contrast of 8 points.", "The absorption of a small sphere of it in water has no strong, clear peak between 0.5 and 5 eV, but rises to 92 μm² per μm³ by 5 eV. The sphere's plasmon needs ε₁ near −3.5 and a small ε₂.", "From 0.3 eV, the lowest energy that is looked at, to 1.38 eV, ε₁ is negative for one polarisation and positive for another, and that is the widest of several such stretches. But to count as hyperbolic it has to be larger in size than ε₂ in both, and no such range is 0.05 eV wide. Within that stretch it comes nearest at 0.32 eV, where ε is 23 + 86i along a, −1.3 + 145i along b and −28 + 137i along c."]}, "run_times": {"this_property": ["r²SCAN single point with independent-particle optics (16 atoms, 144 k-points, 72-point k-mesh for the optics, 356 bands, k·p interpolation between the k-points): 2.0 min on 16 vCPUs (AMD EPYC)."]}}